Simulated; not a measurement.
{"formula": "Li2CdSiS4", "space_group": "Pmn2_1", "property": "elastic stiffness", "method": {"name": "r²SCAN, from the stresses under strains of about 1% with the atoms relaxed, at 0 K", "program": "dft", "known_error": "In our tests of r²SCAN on semiconductors and insulators without moments, the bulk modulus was typically 6% from the measured one (167 crystals), and the shear modulus 4%, mostly too high (57)."}, "notes": ["The constants are the independent ones, in Voigt's notation, with x along a and y in the plane of a and b.", "The first three moduli are a polycrystal's, as Hill's means of Reuss's and Voigt's bounds, and they give the sound speeds and the Debye temperature. The hydrostatic bulk modulus is a single crystal's, in the limit of zero pressure. The minimum conductivity is Cahill's estimate of what vibrations alone would carry in the same solid fully disordered, at high temperature, and isn't the crystal's.", "An elastically stable crystal can still have unstable vibrations.", "The remaining notes are on the crystal's structure and ground state.", "The gap in r²SCAN is typically 20 to 30% too narrow, by our tests."], "structure": {"cell": {"a": 7.662, "b": 6.801, "c": 6.342}, "sites": [["Li", "4b", 0.2457, 0.1702, 0], ["Cd", "2a", 0, 0.3554, 0.4998], ["Si", "2a", 0, 0.6756, 1.0006], ["S", "2a", 0, 0.3761, 0.903], ["S", "2a", 0, 0.6947, 0.3361], ["S", "4b", 0.223, 0.8282, 0.8825]], "relaxed_in": "r²SCAN", "starting_structure": "a calculated one from the Open Quantum Materials Database"}, "values": {"bulk_modulus_GPa": 44.2, "shear_modulus_GPa": 18.9, "young_modulus_GPa": 49.6, "poisson_ratio": 0.31, "elastically_stable": true, "elastic_constants_GPa": {"C11": 84.7, "C12": 33.0, "C13": 28.3, "C22": 61.4, "C23": 26.0, "C33": 81.3, "C44": 16.1, "C55": 17.6, "C66": 16.1}, "density_g_per_cm3": 2.84, "hydrostatic_bulk_modulus_GPa": 43.7, "bulk_modulus_bounds_GPa": [43.7, 44.7], "shear_modulus_bounds_GPa": [18.5, 19.3], "universal_anisotropy_index": 0.24, "bulk_over_shear_modulus": 2.34, "young_moduli_along_x_y_z_GPa": [64.0, 45.4, 67.2], "linear_compressibilities_along_x_y_z_per_TPa": [5.39, 10.4, 7.1], "longitudinal_sound_speed_km_per_s": 4.94, "transverse_sound_speed_km_per_s": 2.58, "mean_sound_speed_km_per_s": 2.89, "debye_temperature_K": 313, "minimum_lattice_thermal_conductivity_W_per_m_K": 0.75}, "measured": ["Measured: density 2.88 g/cm³ (orthorhombic, X-ray density)."], "ground_state": {"method": "r²SCAN", "program": "dft", "energy_above_hull_meV_per_atom": 0, "magnetic_order": "none"}, "run_times": {"this_property": ["r²SCAN relaxation in a fixed cell for the elastic constants, 7 runs (16 atoms, 72 k-points): from 21 s (3 steps) to 91 s (5 steps) on 4 vCPUs, summing to 6.2 min."]}}